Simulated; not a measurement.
{"formula": "Ca3AuZn8", "space_group": "R3m", "property": "orbital make-up of the electronic states", "method": {"name": "r²SCAN, with Löwdin's projections of the states", "program": "our DFT code", "known_error": "In our tests on 61 crystals, our DFT code and VASP agreed within 0.05 eV on a centre and 1 point on a share nine times in ten, but another choice of orbitals often changes a share by 10 to 60% of itself, and typically moves a centre by 0.1 eV, or by 0.3 for an early metal's d and 0.7 for a metal's p."}, "notes": ["Our DFT code projects the states on free atoms' orbitals, made orthogonal by Löwdin's method, and our own script averages over energy, so counts and shares are approximate.", "A shell's centre is the mean energy of the middle 80% of its filled states, over all its element's atoms, and its marks are the means around their 10% and 90% points. Its count includes its share of the bonds, so a formally empty shell has one too.", "In our tests against measurement (in arXiv:1505.05245 and arXiv:2007.11150), r²SCAN put the d states of Zn and Cd 1.6 to 3.2 eV too high.", "Energies are from the Fermi level, and states are counted down to −12 eV, or −17 for Zn 3d. A shell may have gaps between its marks, so its centre is a mean and needn't be a level. Weight in a distant band can pull a mark far out, and the centre too.", "Densities of states are of both spins, and are converged to about 5%, except beside narrow peaks and in dips. Those at the Fermi level are averaged over about 0.1 eV, so beside a steep edge they take in its tail.", "The empty d shell of Ca is projected on for the shares, and not for the counts.", "The d shell of Ca is wide enough to take in part of the neighbours' states, so its weight at the Fermi level can be too high.", "These states are calculated without spin–orbit coupling, which would split Au 5d."], "caution": "Some of these results are doubtful; see the notes after them.", "structure": {"cell": {"a": 5.341, "c": 26.451}, "sites": [["Ca", "3a", 0, 0, 0], ["Ca", "3a", 0, 0, 0.1273], ["Ca", "3a", 0, 0, 0.5102], ["Au", "3a", 0, 0, 0.6296], ["Zn", "3a", 0, 0, 0.3154], ["Zn", "3a", 0, 0, 0.8181], ["Zn", "9b", 0.1672, 0.8328, 0.3977], ["Zn", "9b", 0.1673, 0.8327, 0.9005]], "relaxed_in": "r²SCAN", "starting_structure": "a calculated one from the Alexandria database"}, "values": {"filled_shells": {"Au 5d": {"electrons_per_atom": 9.8, "centre_eV": -4.51, "lower_mark_eV": -5.3, "upper_mark_eV": -3.7}, "Zn 3d": {"electrons_per_atom": 10.0, "centre_eV": -7.56, "lower_mark_eV": -8.1, "upper_mark_eV": -7.1}}, "states_at_the_fermi_level_per_eV_per_atom": 0.37, "mean_states_per_eV_per_atom_in_ranges_from_the_fermi_level": {"−1.5 to 0 eV": 0.36, "−0.3 to 0 eV": 0.41, "0 to 0.3 eV": 0.35, "0 to 1.5 eV": 0.37}, "shares_at_the_fermi_level_percent": {"Ca 3d": 35, "Zn 3d": 1, "Au 5d": 1, "the rest": 62}, "states_at_the_fermi_level_per_eV_per_atom_of_its_element": {"Ca 3d": 0.52, "Au 5d": 0.059, "Zn 3d": 0.008}}, "ground_state": {"method": "r²SCAN", "program": "our DFT code", "energy_above_hull_meV_per_atom": 108, "magnetic_order": "none"}, "notes_on_the_results": {"notes": ["Within 1.5 eV of the Fermi level the density of states, per eV and atom and averaged over about 0.1 eV, is highest (0.50) at +1.45 eV. Within 1.5 eV of the Fermi level it is lowest (0.27) at +0.90 eV.", "The rest of the states lies in shells that aren't named, such as most elements' outer s, or in no orbital, as between the atoms. At the Fermi level it is so large that the named shells are a poor description. Most metals' empty p shells aren't projected on, so their neighbours' counts and shares take in part of that weight."]}, "run_times": {"this_property": ["Our DFT code, r²SCAN single point with density of states, 2 runs (12 atoms, 8×8×8 k-mesh, 15×15×15 k-mesh for the density of states): 71 to 80 s each on 16 vCPUs (Intel Xeon).", "Of these, the runs added for the analysis of the shells (methods run: r²SCAN) used 21 vCPU-minutes.", "Of these, the runs added for the analysis of the Fermi level (methods run: r²SCAN) used 19 vCPU-minutes.", "A calculation may also rest on runs that weren't added for it."]}}